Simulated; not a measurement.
{"formula": "HfCu6Si2", "space_group": "P4/mmm", "property": "optical response and colour of a metal", "method": {"name": "r²SCAN", "program": "dft", "known_error": "In our tests on 21 metals, its reflectance near 633 nm missed the measured one by 4 percentage points in the median, but by 19 to 28 in copper, TiN and AuAl₂, and in an earlier test by 38 in VN."}, "notes": ["The spectrum is that of independent particles, without local fields or spin–orbit coupling. The free electrons' damping isn't calculated, but taken as 0.1 eV. The transitions between bands are smeared by 0.1 eV, and their lifetimes, which would smooth peaks and dips, are left out.", "A reflectance is a flat surface's at normal incidence, and the colour is that of its mirror reflection in daylight. They and ε are means over polarisations. The film is free-standing and has that mean ε, and the sunlight is AM1.5G. The sphere is far smaller than the wavelength, and a value for a range is a mean over photon energy. The dip is the lowest clear local minimum from 390 to 750 nm, and its place is only rough.", "r²SCAN puts the filled d bands of Cu too high, so any transitions from them begin too low, in a true metal by some tenths of an eV.", "The lowest plasmon is taken as the first energy at which ε₁ rises through zero with an ε₂ under 2, or under 5 if that zero is sharp. The strongest peak of energy loss can lie far higher. Over 8 eV ε₁ often grazes zero, so the plasmon can be many eV wide, and another zero could have counted. Its energy hasn't been tested against measurement."], "structure": {"cell": {"a": 3.692, "c": 8.53}, "sites": [["Hf", "1a", 0, 0, 0], ["Cu", "1b", 0, 0, 0.5], ["Cu", "1d", 0.5, 0.5, 0.5], ["Cu", "4i", 0, 0.5, 0.296], ["Si", "2h", 0.5, 0.5, 0.134]], "relaxed_in": "r²SCAN", "starting_structure": "a calculated one from the Alexandria database"}, "values": {"unscreened_plasma_energy_of_free_electrons_eV": 5.32, "least_unscreened_plasma_energy_over_polarisations_eV": 5.03, "polarisation_of_plasmon_and_onset": "along c", "lowest_plasmon_eV": 17.23, "interband_onset_eV": null, "reflectance_percent": {"450 nm": 50, "550 nm": 47, "633 nm": 57, "650 nm": 60}, "permittivity_at_633_nm": {"ε1": -5.3, "ε2": 11}, "dip_in_reflectance": {"wavelength_nm": 540, "reflectance_percent": 47}, "interband_ε2": {"0.5 eV": 87, "0.75 eV": 58, "1 eV": 36, "1.25 eV": 26, "1.5 eV": 20, "2 eV": 11, "3 eV": 14, "5 eV": 8.3}, "plasmonic_quality_−ε1/ε2_at_633_nm": 0.46, "colour_CIELAB": {"L*": 75, "a*": 6, "b*": -1, "C*": 6}, "sunlight_absorbed_by_an_opaque_piece_percent": 35, "daylight_through_a_10_nm_film_percent": 33, "width_of_hyperbolic_range_eV": 0.0, "absorption_of_a_small_sphere_in_water_um2_per_um3": {"400 to 700 nm": 18, "700 to 1350 nm": 4.5}, "mean_interband_ε2_from_800_to_2500_nm": 41}, "ground_state": {"method": "r²SCAN", "program": "dft", "energy_above_hull_meV_per_atom": 48, "magnetic_order": "none"}, "notes_on_the_results": {"notes": ["The free electrons' plasma energy is 5.32 eV (5.0 across c and 5.8 along c). The plasmon is given for light polarised along c, where the crystal conducts best. That polarisation's ε₁ first rises through zero at 2.50 eV, but with an ε₂ of 12 that is too damped to count as a plasmon. The lowest zero that is sharp, or has little loss, is the plasmon at 17.23 eV.", "Up to 8 eV, the mean ε₂ of the transitions between bands has a local peak of 16 at 2.8 eV. For light polarised along c, the ε₂ of the transitions between bands is already over 1 at 0.3 eV, the lowest energy that is looked at, so no onset is given. A clear window, in which it stays under 1 just above the plasmon, is looked for only where the plasmon lies under 5 eV.", "At 633 nm, depending on the polarisation, it reflects 54% across c and 62% along c, a contrast of 8 points.", "The absorption of a small sphere of it in water has no strong, clear peak between 0.5 and 5 eV, but rises to 55 μm² per μm³ by 5 eV. The sphere's plasmon needs ε₁ near −3.5 and a small ε₂.", "From 2.15 eV to 2.49 eV, ε₁ is negative for one polarisation and positive for another, and that is the widest of several such stretches. But to count as hyperbolic it has to be larger in size than ε₂ in both, and no such range is 0.05 eV wide. Within that stretch it comes nearest at 2.32 eV, where ε is 1.5 + 15i across c and −1.3 + 11i along c."]}, "run_times": {"this_property": ["r²SCAN single point with independent-particle optics (9 atoms, 576 k-points, 119 bands, k·p interpolation between the k-points): 71 s on 4 vCPUs (AMD EPYC)."]}}